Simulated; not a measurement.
{"formula": "CaY2Ni9", "space_group": "R-3m", "property": "magnetocrystalline anisotropy and orbital moments", "method": {"name": "r²SCAN with spin–orbit coupling, in the projected form, by second variation, summed by tetrahedra, without the spins' canting", "program": "dft", "known_error": "On 20 ferromagnetic metals in our tests, given their measured structures and orders, it had the measured easy direction for 16 and the anisotropy constant within a factor of two for 10, but another order can reverse its sign. r²SCAN has no unique form for spins that can tilt. On 60 random magnets with small cells, in the DFT code but with smearing, older PAW data and coarser k-meshes, the spin–orbit part in its multicollinear form, which we trust less, differed from the projected form's by a median of 21%, and had the other sign for 6."}, "notes": ["The anisotropy is for 0 K, and includes the dipolar energy. We haven't tested the orbital moments against measurements.", "An element's sites are numbered as they come in the structure."], "caution": "Some of these results are doubtful; see the notes after them.", "values": {"anisotropy_constant_MJ_per_m3": -0.0067, "anisotropy_energy_meV_per_magnetic_atom": -0.0009, "easy_plane_at_right_angles_to": "c", "direction_is_clear_of_the_k_point_error": false, "spin_magnetisation_T": 0.16, "orbital_moments_μB": {"spins along c": {"Y": -0.002, "Ni1": 0.01, "Ni2": 0.032, "Ni3": 0.022}, "spins along a": {"Y": -0.003, "Ni1": 0.011, "Ni2": 0.041, "Ni3": 0.023}}}, "structure": {"cell": {"a": 4.949, "c": 24.018}, "sites": [["Ca", "3a", 0, 0, 0], ["Y", "6c", 0, 0, 0.138], ["Ni", "3b", 0, 0, 0.5], ["Ni", "6c", 0, 0, 0.3328], ["Ni", "18h", 0.1663, 0.8337, 0.2519]], "relaxed_in": "r²SCAN", "starting_structure": "a calculated one from the Open Quantum Materials Database"}, "ground_state": {"method": "r²SCAN", "program": "dft", "energy_above_hull_meV_per_atom": 22, "magnetic_order": "ferromagnetic"}, "notes_on_the_results": {"notes": ["Spin–orbit coupling is added to the collinear state by second variation. In r²SCAN the spin moments within atomic spheres are Ca −0.04, Y −0.07, Ni1 0.17, Ni2 0.47, Ni3 0.33 μB.", "The spins come out lying in the plane at right angles to c. Along c they cost 0.0009 meV per magnetic atom more, so K = −0.0067 MJ/m³, to within about 0.0202 from the k-points and how they are summed. K is too near its error, so which direction is easier isn't settled.", "In meV per magnetic atom, the energy along a less that along c is made of +0.0014 from spin–orbit coupling in second variation with smearing, −0.0024 from removing the smearing and +0.0002 from the dipolar fields between the atoms (without a sample's shape). Half the change in each element's spin–orbit energy is Ca +0.0003, Y +0.0013, Ni +0.0005. That splits what two elements cause together equally between them, and would add up to the first part if second order were exact. Here the shares add up to +0.0020, which is far from it, so they are at best a rough guide to which element causes the anisotropy.", "Orbital moments are means over a site's atoms, projected on orthogonalised (Löwdin) atomic orbitals, in second variation, and positive where parallel to the atom's spin.", "The anisotropy field 2|K|/M would be 0.106 T, but no field, magnetic hardness or energy product is given as a value, since K's sign isn't settled.", "The dipolar part is summed over the spin density of the run without spin–orbit coupling. It leaves out each atom's field on itself, taking an atom to be all the points that lie nearest to it.", "In its projected form, r²SCAN sees the spin density only along the direction that is being tested, so a tilt of the spins away from that direction has no exchange field. Symmetry lets the spins cant when they lie along some of these directions. The projected form leaves out the energy of that canting, which can exceed the whole anisotropy, and reverse its sign.", "By the DFT code's own check, second variation's spin–orbit part may be off even in sign, through terms of higher order in the coupling or too coarse a k-mesh.", "The finest k-mesh has 2,048 points. The directions' energies are summed on it by tetrahedra, which have no smearing but converge more slowly with the k-mesh. The density, the spin and orbital moments and the elements' shares have a Gaussian smearing of 0.1 eV. The PAW data and the cutoff, of 528 eV, are the defaults of the DFT code.", "The remaining notes are on the crystal's structure and ground state.", "Another structure of this formula, one built by analogy with a form of Pr₂MgNi₉, in space group R3m, lies 16 meV per atom below the crystal.", "DFT often gives a metal weak moments that the real one lacks, so this one's may not be real."]}, "run_times": {"this_property": ["r²SCAN single point (12 atoms, 256 k-points, spin-polarised): 36 s on 4 vCPUs (Intel Xeon).", "NumPy and SciPy, dipolar sum over the spin density: 8 s on 4 vCPUs (Intel Xeon).", "r²SCAN single point with force-theorem magnetic anisotropy, continued from the converged state (12 atoms, 256 k-points, 2,048-point k-mesh for the non-self-consistent bands, spin-polarised): 5.4 min on 4 vCPUs (Intel Xeon).", "Together these used 25 vCPU-minutes."]}}